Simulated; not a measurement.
{"formula": "Ra2Cu2NpSe5", "space_group": "C2/m", "property": "magnetic ground state among collinear orders", "method": {"name": "r²SCAN+rVV10", "program": "dft", "known_error": "On compounds of Ce, Yb and the actinides in our tests, it told rightly whether a magnet has a net moment or is an antiferromagnet in 29 of 41, and gave moments to 30 of 43 that have no magnetic order."}, "notes": ["The moments are spins alone, and a site's is that within a sphere whose radius is about 0.4 of its atom's shortest bond.", "A label such as Se2 counts that element's sites, in the structure's order.", "The values with spin–orbit coupling rest on a further run, with no atom moved and the spins started along c. All the others leave it out. A small change in an actinide's spin doesn't show that the coupling matters little.", "Nearly all the compounds of Ra from which the hull is built are copies of like elements' compounds, so a missing competing phase is likelier than usual.", "A partly filled 5f shell has several states in r²SCAN, and a calculation can end in one that is up to 0.1 eV per atom above the lowest, with another gap and another ranking of the magnetic orders.", "The moments on neptunium are the spins alone, without the orbital moment, which opposes the spin and is usually as large or larger. The real moments on neptunium, and their order, may be quite different, or they may vanish.", "r²SCAN puts the filled 5f levels of neptunium too high and the empty ones too low, so the real gap may be much wider than r²SCAN's."], "caution": "Some of these results are doubtful; see the notes after them.", "values": {"magnetic_order": "antiferromagnetic", "kind_of_order_is_decided_in_this_method": true, "net_moment_μB_per_formula_unit": 0.0, "site_moments_μB": {"Cu": [0.05, -0.05], "Np": [3.15, -3.15], "Se2": [0.04, -0.04], "Se3": [0.04, -0.04]}, "with_spin_orbit": {"sizes_of_spin_moments_μB": {"Np": 2.97}}, "without_it_on_the_same_k_points": {"sizes_of_spin_moments_μB": {"Np": 3.15}}, "list_of_orders": [{"order": "the ground state's order (spins opposed in none of the Np–Np pairs at 4.26 Å, all at 7.50 Å and none at 9.51 Å)", "energy_meV_per_magnetic_atom": -2.3}, {"order": "spins opposed in none of the Np–Np pairs at 4.26 Å, none at 7.50 Å and all at 9.51 Å", "energy_meV_per_magnetic_atom": -2.2}, {"order": "spins opposed in all of the Np–Np pairs at 4.26 Å, half at 7.50 Å and half at 9.51 Å", "energy_meV_per_magnetic_atom": -2.0}, {"order": "spins opposed in none of the Np–Np pairs at 4.26 Å, all at 7.50 Å and all at 9.51 Å", "energy_meV_per_magnetic_atom": -0.9}, {"order": "parallel spins", "energy_meV_per_magnetic_atom": 0}]}, "structure": {"cell": {"a": 14.372, "b": 4.259, "c": 9.731, "beta": 115.62}, "sites": [["Ra", "4i", 0.1775, 0, 0.7003], ["Cu", "4i", 0.4506, 0, 0.7097], ["Np", "2a", 0, 0, 0], ["Se", "2d", 0, 0.5, 0.5], ["Se", "4i", 0.1415, 0, 0.3083], ["Se", "4i", 0.3868, 0, 0.0608]], "relaxed_in": "r²SCAN+rVV10", "starting_structure": "a guess, made by putting other elements into another crystal's structure, with its cell estimated from like compounds, by learned potentials and a fit to DFT's volumes"}, "ground_state": {"method": "r²SCAN+rVV10", "program": "dft", "energy_above_hull_meV_per_atom": 0}, "notes_on_the_results": {"notes": ["By their coarse meshes of k-points, the list's energies can be several meV off.", "Spins are parallel out to 4.26 Å, and opposed in all of the Np–Np pairs at 7.50 Å and in none at 8.52 Å.", "This is the lowest state found from five collinear starts. The list's distances and energies, per Np, are from rougher runs with fewer k-points, on the structure relaxed from parallel spins. With the full k-points, and relaxed only where that promised a gain, this state lies 2.4 meV per Np below parallel spins. Relaxing this order promised next to no gain, so its structure is the one to which the parallel start relaxed.", "The ground state's band edges weren't searched for again with spin–orbit coupling, so its gap with that may be too wide."]}}